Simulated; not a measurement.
{"title": "On β-ZrF₄(100) with one added ZrF₄ unit, one Zr atom takes 2 hfac in exchange for the surface's halide", "sort": "ligand exchange", "process": "A model of a step in thermal atomic layer etching. Materials and reagents are varied systematically, so this pair needn't be a known or workable etch.", "surface": "β-ZrF₄(100) with one added ZrF₄ unit. The reacting atom is the added Zr. As prepared it has 6 F as neighbours, of which 2 F are terminal. But the starting surface here is a rebuilt form that a search found, 0.06 eV below the prepared one in r²SCAN+rVV10, in which the Zr atom has 6 F as neighbours.", "notation": "Each energy is that of its equation's right side less the left, so it's negative where energy is released. What isn't in square brackets is a gas. hfac is hexafluoroacetylacetonate.", "series": [{"series": "On fluorides and fluorinated surfaces, a metal atom takes 2 hfac in exchange for the surface's halide", "what_changes": "the surface", "here": "β-ZrF₄(100) with one added ZrF₄ unit"}, {"series": "On surfaces of ZrF₄, a metal atom takes 2 hfac in exchange for the surface's halide", "what_changes": "the face or the site", "here": "β-ZrF₄(100) with one added ZrF₄ unit"}, {"series": "On β-ZrF₄(100) with one added ZrF₄ unit, one Zr atom takes 2 of an anionic ligand in exchange for the surface's halide", "what_changes": "the ligand", "here": "hfac"}, {"series": "On β-ZrF₄(100) with one added ZrF₄ unit, one Zr atom takes one hfac after another", "what_changes": "their number", "here": 2}], "method": {"slab": "The slab was cut from the crystal, at r²SCAN+rVV10's lattice, as a stoichiometric and nonpolar one whose ending the learned potential PET-MAD chose. Both its sides were relaxed in r²SCAN+rVV10 before its lowest atoms were held. One formula unit was then put on top, in the lowest place that the potential found, as a model of a rough surface. A search with that potential then led to a lower form of its top, which DFT confirmed and relaxed. For this record DFT relaxed all but the 54 held atoms of the slab's 165 (Zr₃₃F₁₃₂), in a periodic cell of 12.59 by 12.59 Å at 75° (1.54 nm²) that is 35 Å high.", "dft": "Plane-wave PAW DFT in our DFT code, with a cutoff of 570 eV (around which the plane waves fade out), the Γ point alone, Gaussian smearing of 0.02 eV and a dipole correction. Each gas is one molecule in a box, at the same cutoff. Structures were converged on r²SCAN+rVV10's own forces, to 0.03 eV/Å unless a doubt says otherwise, by our optimiser, in which a learned potential only chooses the next point. Each energy is then a single point with a search for lower electronic states, magnetic ones included. The values in HSE06-D3(BJ), rev-vdW-DF2, RPBE and ωB97M-V are such single points on r²SCAN+rVV10's structures, and not those methods' own minima or saddles. RPBE has no dispersion term, so can put a state that dispersion binds, as it does a large adsorbed molecule, far too high.", "search": "Each changed surface was searched with the potential PET-MAD-S 1.6, learned from r²SCAN without spin, with D3(BJ) added, in 144 to 480 relaxations from random starts, short hot dynamics, ligands placed anew and hops of anions. Only forms in which every ligand is whole and bonded to the reacting atom, and no other metal atom has moved by over 1.6 Å, were counted. Those counts include a deeper search, from new starts and with more moves of anions, for the surface with 2 hfac on its Zr atom and 2 F fewer and the surface without its Zr atom and 4 F. For the surface with 2 hfac on its Zr atom and 2 F fewer, DFT also relaxed a form that was found from another start, or on the matching slab of Hf. The vacancy was also searched without the limit on moves, which gained 0.1 eV at most. More starts were then made from these states' forms and their relatives' (with other ligands, or more or fewer, on this slab or a like one), and most were first relaxed and ranked with a second learned potential. Such a start led DFT to the given form of [the starting surface]. This record's counts and times leave out that ranking, and the starts that weren't kept. Molecules' shapes and spins were searched with the learned potential OrbMol-v2. DFT relaxed the lowest one or few of each, and its own lowest is given. A lower form may exist.", "crystal": "The bulk crystal is ZrF₄ in the space group C2/c, relaxed in r²SCAN+rVV10, with a 3×3×4 mesh of k-points."}, "known_errors": ["This sort missed our check against the temperatures at which chlorosilanes and TiCl₄ begin to etch fluoride powders, which tests only an order. Over 17 cases, the energy of an atom's whole removal from one flat face in r²SCAN+rVV10 put 28 of 38 like pairs (74%) in the measured order, where the mark was 75% and chance gives 50%. Those cases rest on seven slabs, and no other ligand or sort of surface was tested.", "A search with twice the effort and another seed led DFT to a form of one of the changed surfaces over 0.1 eV lower in 11 of 46 repeated cases (by up to 1.33 eV). Those repeats were made without any deeper search. On halides, slabs with 1.5 to 2.1 times the atoms changed 12 cases' energies by 0.076 eV on average (2.1% of their mean size), and by at most 0.22. VASP, on the same structures and where it found the same total moments, changed 26 cases' energies by 0.035 eV on average (1.3% of their mean size), and by at most 0.18. A finer k-mesh changed 24 cases' energies by 0.007 eV on average (0.2% of their mean size), and by at most 0.08.", "With two or more ligands on the atom, one search alone can miss a far lower form. ", "Molecules and crystals passed our check of the changes between like cases, against measured or tabulated enthalpies, which include the vibrations that these energies lack. r²SCAN+rVV10's mean errors, with their shares of the enthalpies' mean size, were 0.17 eV (5%) for 19 sublimations of halides, 0.10 eV (9%) for 13 gaseous dimers and adducts, 0.31 eV (33%) for 9 gas reactions that each exchange two to four F for Cl (half of it from InF₃ alone) and 0.33 eV (35%) for 4 reactions that form gaseous acetylacetonates. In the first two groups its values mostly lie above the enthalpies. On r²SCAN+rVV10's structures the four shares were 4, 8, 50 and 52% in HSE06-D3(BJ); 11, 10, 39 and 46% in rev-vdW-DF2; 43, 42, 41 and 53% in RPBE; 4, 5, 35 and 24% in ωB97M-V.", "Energies are electronic ones, extrapolated to no smearing, with no zero-point, thermal or entropy terms and no spin–orbit coupling. They hold for this slab and coverage, and the slab's size wasn't varied for this case.", "These are differences between minima. No barrier was calculated, nor any decomposition of the ligands, and each gas is the one written molecule, though some would condense or form larger ones."], "values": [{"quantity": "energy to take up the last ligand from its acid", "definition": "[the surface with 1 hfac on its Zr atom and 1 F fewer] + Hhfac → [the surface with 2 hfac on its Zr atom and 2 F fewer] + HF", "eV": {"r²SCAN+rVV10": -0.55, "HSE06-D3(BJ)": -0.48, "rev-vdW-DF2": -0.38, "RPBE": 0.45, "ωB97M-V": -0.59}, "agreement": "The 4 methods with dispersion agree on the sign, and span 0.21 eV, or 38% of r²SCAN+rVV10's value. RPBE, without dispersion, has the opposite sign to r²SCAN+rVV10."}, {"quantity": "energy for the atom to leave with its ligands", "definition": "[the surface with 2 hfac on its Zr atom and 2 F fewer] → [the surface without its Zr atom and 4 F] + ZrF₂(hfac)₂", "eV": {"r²SCAN+rVV10": 2.73, "HSE06-D3(BJ)": 2.28, "rev-vdW-DF2": 1.88, "RPBE": -0.53, "ωB97M-V": 2.72}, "agreement": "The 4 methods with dispersion agree on the sign, and span 0.85 eV, or 31% of r²SCAN+rVV10's value. RPBE, without dispersion, has the opposite sign to r²SCAN+rVV10."}, {"quantity": "energy for the atom to leave as its plain halide", "definition": "[the starting surface] → [the surface without its Zr atom and 4 F] + ZrF₄", "eV": {"r²SCAN+rVV10": 2.1, "HSE06-D3(BJ)": 1.54, "rev-vdW-DF2": 1.21, "RPBE": -0.87, "ωB97M-V": 2.12}, "agreement": "The 4 methods with dispersion agree on the sign, and span 0.91 eV, or 43% of r²SCAN+rVV10's value. RPBE, without dispersion, has the opposite sign to r²SCAN+rVV10."}, {"quantity": "energy of the whole removal from this site", "definition": "[the starting surface] + 2 Hhfac → [the surface without its Zr atom and 4 F] + ZrF₂(hfac)₂ + 2 HF", "eV": {"r²SCAN+rVV10": 1.68, "HSE06-D3(BJ)": 1.19, "rev-vdW-DF2": 1.0, "RPBE": -0.45, "ωB97M-V": 1.6}, "agreement": "The 4 methods with dispersion agree on the sign, and span 0.68 eV, or 40% of r²SCAN+rVV10's value. RPBE, without dispersion, has the opposite sign to r²SCAN+rVV10."}, {"quantity": "energy of the whole removal from the bulk crystal", "definition": "[one Zr atom's share of the bulk crystal] + 2 Hhfac → ZrF₂(hfac)₂ + 2 HF", "eV": {"r²SCAN+rVV10": 2.17, "HSE06-D3(BJ)": 1.94, "rev-vdW-DF2": 1.68, "RPBE": 0.8, "ωB97M-V": 2.11}, "agreement": "The 4 methods with dispersion agree on the sign, and span 0.49 eV, or 23% of r²SCAN+rVV10's value. RPBE, without dispersion, has the same sign as r²SCAN+rVV10."}], "notes": ["HSE06-D3(BJ), rev-vdW-DF2 and above all RPBE put the prepared surface below the rebuilt one, which shifts their values wherever only one side is rebuilt.", "With 2 hfac, 1 of the surface's own F has gone to a new site, and that state's energy includes this, on which the methods can differ much."], "states": {"about": "All of these are r²SCAN+rVV10's, unless a key names another method. An atom's number is its place in the cell, and a bonded neighbour is any atom within about 1.3 times the sum of the covalent radii. A slab's gap and edges are those of the whole thin slab at its k-points, surface states and underside included, so they aren't the material's own. Where a molecule has no bound empty level, its LUMO is a state of its box. The dipole is the whole cell's, and is positive where its positive end is on top. Numbers differ from state to state. Positions are those of the reacting atom, its ligands and their bonded neighbours, or of the atoms around a vacancy, with the vacuum along +z.", "each": [{"state": "the starting surface", "formula": "Zr₃₃F₁₃₂", "other_starts_relaxed_by_dft_lie_higher_by_eV": [0.06], "bonded_neighbours_Å": {"Zr161": "F164 1.88, F146 2.00, F165 2.04, F162 2.07, F141 2.07, F163 2.08"}, "bonds_that_tie_it_to_the_surface_Å": {"Zr161": [2.0, 2.04, 2.07, 2.07, 2.08]}, "bader_charges_e": {"Zr161": 2.88}, "gap_eV": {"r²SCAN+rVV10": 5.35, "HSE06-D3(BJ)": 6.89}, "band_edges_from_the_vacuum_eV": {"r²SCAN+rVV10": {"highest_filled": -10.2, "lowest_empty": -4.84}, "HSE06-D3(BJ)": {"highest_filled": -11.37, "lowest_empty": -4.48}}, "dipole_e_Å": 0.36, "positions_Å": "F141 9.02 8.54 17.37; F146 10.94 7.50 18.76; Zr161 9.47 8.69 19.39; F162 7.69 9.72 19.18; F163 10.50 10.39 18.79; F164 9.75 8.88 21.24; F165 8.31 7.00 19.41"}, {"state": "the surface with 1 hfac on its Zr atom and 1 F fewer", "formula": "Zr₃₃C₅HO₂F₁₃₇", "other_starts_relaxed_by_dft_lie_higher_by_eV": [0.07, 0.08, 0.17], "bonded_neighbours_Å": {"Zr161": "F163 1.88, F146 2.09, F164 2.15, F141 2.17, F162 2.22, O165 2.13, O177 2.14"}, "bonds_that_tie_it_to_the_surface_Å": {"Zr161": [2.09, 2.15, 2.17, 2.22]}, "ligands'_bonds_to_metal_atoms_Å": ["hfac: O165–Zr161 2.13, O177–Zr161 2.14"], "rise_from_its_starting_place_Å": 0.46, "bader_charges_e": {"Zr161": 2.85, "O165": -1.21, "O177": -1.21, "sum over the ligands": -0.64}, "gap_eV": {"r²SCAN+rVV10": 3.06, "HSE06-D3(BJ)": 3.93}, "dipole_e_Å": 0.27}, {"state": "the surface with 2 hfac on its Zr atom and 2 F fewer", "formula": "Zr₃₃C₁₀H₂O₄F₁₄₂", "other_starts_relaxed_by_dft_lie_higher_by_eV": [0.12, 0.21, 0.21, 0.22], "bonded_neighbours_Å": {"Zr161": "F146 2.02, F163 2.08, F141 2.21, O176 2.11, O190 2.12, O164 2.13, O178 2.13"}, "bonds_that_tie_it_to_the_surface_Å": {"Zr161": [2.02, 2.08, 2.21]}, "ligands'_bonds_to_metal_atoms_Å": ["hfac: O164–Zr161 2.13, O176–Zr161 2.11", "hfac: O178–Zr161 2.13, O190–Zr161 2.12"], "rise_from_its_starting_place_Å": 0.7, "bader_charges_e": {"Zr161": 2.82, "O164": -1.2, "O176": -1.2, "O178": -1.21, "O190": -1.2, "sum over the ligands": -1.24}, "gap_eV": {"r²SCAN+rVV10": 3.35, "HSE06-D3(BJ)": 4.19}, "band_edges_from_the_vacuum_eV": {"r²SCAN+rVV10": {"highest_filled": -7.72, "lowest_empty": -4.37}, "HSE06-D3(BJ)": {"highest_filled": -8.23, "lowest_empty": -4.04}}, "dipole_e_Å": 0.8, "positions_Å": "F141 7.65 9.82 19.04; F146 10.11 9.73 18.50; Zr161 9.30 8.79 20.09; F163 8.60 7.40 18.70; O164 7.59 8.59 21.35; C165 6.77 9.45 21.78; C166 5.50 8.86 22.42; F167 4.48 9.73 22.36; F168 5.76 8.61 23.72; F169 5.14 7.73 21.84; C170 6.99 10.82 21.84; C171 8.24 11.33 21.52; C172 8.58 12.80 21.83; F173 9.38 13.31 20.91; F174 9.21 12.84 23.01; F175 7.47 13.55 21.93; O176 9.21 10.67 21.05; H177 6.22 11.47 22.24; O178 9.59 6.89 21.03; C179 10.55 6.29 21.58; C180 10.18 4.89 22.09; F181 9.47 4.22 21.19; F182 11.26 4.17 22.41; F183 9.43 5.02 23.20; C184 11.82 6.81 21.79; C185 12.08 8.11 21.40; C186 13.51 8.64 21.50; F187 14.12 8.47 20.31; F188 14.22 7.98 22.42; F189 13.53 9.93 21.81; O190 11.25 8.93 20.90; H191 12.59 6.20 22.23"}, {"state": "Hhfac", "formula": "C₅H₂O₂F₆", "bonded_neighbours_Å": {"H1": "O14 1.01"}, "bader_charges_e": {"H1": 0.65, "O14": -1.16}}, {"state": "HF", "formula": "HF", "bonded_neighbours_Å": {"H1": "F2 0.92"}, "bader_charges_e": {"H1": 0.72, "F2": -0.72}}, {"state": "the surface without its Zr atom and 4 F", "formula": "Zr₃₂F₁₂₈", "other_starts_relaxed_by_dft_lie_higher_by_eV": [0.28], "bonded_neighbours_Å": {"F141": "Zr21 1.88", "F160": "Zr23 1.87", "Zr21": "F141 1.88, F142 1.91, F114 2.12, F111 2.14, F127 2.17, F110 2.21, F128 2.25", "Zr30": "F147 1.87, F128 2.02, F117 2.04, F134 2.04, F139 2.05, F109 2.12", "Zr26": "F148 1.87, F118 2.07, F122 2.08, F120 2.08, F125 2.10, F126 2.15, F121 2.20", "Zr22": "8 F at 2.07 to 2.14"}, "gap_eV": {"r²SCAN+rVV10": 5.56, "HSE06-D3(BJ)": 7.06}, "dipole_e_Å": 0.02, "positions_Å": "Zr21 5.99 9.62 17.95; Zr22 8.85 8.41 15.14; Zr26 12.36 7.21 17.04; Zr30 7.30 5.73 17.91; F141 6.92 10.15 19.50; F160 11.33 11.30 18.92"}, {"state": "ZrF₂(hfac)₂", "formula": "ZrC₁₀H₂O₄F₁₄", "bonded_neighbours_Å": {"Zr1": "F3 1.90, F2 1.90, O16 2.12, O18 2.12, O4 2.22, O30 2.22"}, "bader_charges_e": {"Zr1": 2.78, "F2": -0.69, "F3": -0.69, "O4": -1.22, "O16": -1.22, "O18": -1.22, "O30": -1.22}, "homo_lumo_gap_eV": {"r²SCAN+rVV10": 3.31, "HSE06-D3(BJ)": 4.14}, "positions_Å": "Zr1 11.01 10.94 8.13; F2 10.39 11.40 6.39; F3 12.82 10.41 7.86; O4 8.96 11.22 8.95; C5 8.18 10.42 9.53; C6 7.02 11.11 10.26; F7 7.51 11.89 11.23; F8 6.18 10.23 10.82; F9 6.33 11.87 9.41; C10 8.29 9.03 9.57; C11 9.33 8.39 8.90; C12 9.39 6.86 8.86; F13 9.35 6.44 7.59; F14 8.37 6.30 9.52; F15 10.53 6.44 9.41; O16 10.29 8.95 8.29; H17 7.55 8.44 10.07; O18 11.27 12.94 8.75; C19 11.21 13.55 9.86; C20 11.26 15.08 9.71; F21 10.25 15.50 8.96; F22 12.41 15.44 9.12; F23 11.19 15.70 10.90; C24 11.11 12.98 11.11; C25 11.15 11.59 11.25; C26 11.05 10.97 12.66; F27 10.99 11.89 13.62; F28 12.10 10.18 12.89; F29 9.94 10.22 12.72; O30 11.26 10.75 10.33; H31 11.04 13.61 11.98"}, {"state": "ZrF₄", "formula": "ZrF₄", "bonded_neighbours_Å": {"Zr1": "F5 1.90, F3 1.90, F2 1.90, F4 1.90"}, "bader_charges_e": {"Zr1": 2.75, "F5": -0.69}}]}, "run_times": ["r²SCAN+rVV10 relaxation in our DFT code, with the learned potential PET-MAD choosing the steps, 15 runs (160 to 191 atoms): 61 to 1,486 s each on 16 vCPUs (AMD EPYC, AMD EPYC 9755, Intel Xeon, Intel Xeon Platinum 8488C).", "r²SCAN+rVV10 single point in our DFT code, with a search for lower electronic states, 15 runs (160 to 191 atoms): 142 to 713 s each on 16 vCPUs (AMD EPYC, AMD EPYC 9755, Intel Xeon).", "search for low forms with the learned potential PET-MAD and D3(BJ), 7 runs (160 to 191 atoms): 2,568 to 7,283 s each on 16 vCPUs (AMD EPYC, Intel Xeon).", "search for low forms with the learned potential PET-MAD and D3(BJ) (165 atoms): 3,458 s on 32 vCPUs (AMD EPYC).", "rev-vdW-DF2 single point in our DFT code, with a search for lower electronic states, 5 runs (160 to 191 atoms): 96 to 187 s each on 16 vCPUs (AMD EPYC, AMD EPYC 9755).", "RPBE single point in our DFT code, with a search for lower electronic states, 5 runs (160 to 191 atoms): 77 to 146 s each on 16 vCPUs (AMD EPYC, AMD EPYC 9755, Intel Xeon).", "HSE06-D3(BJ) single point in our DFT code, with a search for lower electronic states, 2 runs (165 to 191 atoms): 23 to 28 s each on one H100.", "ωB97M-V single point in our DFT code, with a search for lower electronic states, 2 runs (165 to 191 atoms): 79 to 99 s each on one H100.", "HSE06-D3(BJ) single point in our DFT code, with a search for lower electronic states, 3 runs (160 to 178 atoms): 21 to 27 s each on one H200.", "ωB97M-V single point in our DFT code, with a search for lower electronic states, 3 runs (160 to 178 atoms): 59 to 81 s each on one H200.", "search for a molecule's low forms with the learned potential OrbMol-v2, 4 runs (2 to 31 atoms): 13 to 507 s each on 8 vCPUs (AMD EPYC, Intel Xeon).", "r²SCAN+rVV10 relaxation of a molecule in our DFT code, with the learned potential OrbMol-v2 choosing the steps, 4 runs (2 to 31 atoms): 12 to 50 s each on 16 vCPUs (AMD EPYC).", "r²SCAN+rVV10 single point of a molecule in our DFT code, with a search for lower electronic states, 2 runs (15 to 31 atoms): 29 to 82 s each on 16 vCPUs (AMD EPYC).", "rev-vdW-DF2 single point of a molecule in our DFT code, with a search for lower electronic states, 2 runs (15 to 31 atoms): 20 to 40 s each on 16 vCPUs (AMD EPYC).", "RPBE single point of a molecule in our DFT code, with a search for lower electronic states, 2 runs (15 to 31 atoms): 13 to 26 s each on 16 vCPUs (AMD EPYC).", "HSE06-D3(BJ) single point of a molecule in our DFT code, with a search for lower electronic states, 2 runs (5 to 15 atoms): 12 to 19 s each on one H200.", "ωB97M-V single point of a molecule in our DFT code, with a search for lower electronic states, 2 runs (5 to 15 atoms): 14 to 22 s each on one H200.", "r²SCAN+rVV10 single point of a molecule in our DFT code, with a search for lower electronic states, 2 runs (2 to 5 atoms): 32 to 44 s each on 8 vCPUs (AMD EPYC).", "rev-vdW-DF2 single point of a molecule in our DFT code, with a search for lower electronic states, 2 runs (2 to 5 atoms): 18 to 20 s each on 8 vCPUs (AMD EPYC).", "RPBE single point of a molecule in our DFT code, with a search for lower electronic states, 2 runs (2 to 5 atoms): 9 to 12 s each on 8 vCPUs (AMD EPYC).", "HSE06-D3(BJ) single point of a molecule in our DFT code, with a search for lower electronic states (2 atoms): 19 s on 8 vCPUs (AMD EPYC).", "ωB97M-V single point of a molecule in our DFT code, with a search for lower electronic states (2 atoms): 66 s on 8 vCPUs (AMD EPYC).", "HSE06-D3(BJ) single point of a molecule in our DFT code, with a search for lower electronic states (31 atoms): 16 s on one H100.", "ωB97M-V single point of a molecule in our DFT code, with a search for lower electronic states (31 atoms): 42 s on one H100.", "r²SCAN+rVV10 single point of the bulk crystal in our DFT code, with a search for lower electronic states (30 atoms): 18 s on 16 vCPUs (AMD EPYC).", "rev-vdW-DF2 single point of the bulk crystal in our DFT code, with a search for lower electronic states (30 atoms): 11 s on 16 vCPUs (AMD EPYC).", "RPBE single point of the bulk crystal in our DFT code, with a search for lower electronic states (30 atoms): 10 s on 16 vCPUs (AMD EPYC).", "HSE06-D3(BJ) single point of the bulk crystal in our DFT code, with a search for lower electronic states (30 atoms): 23 s on one H200.", "ωB97M-V single point of the bulk crystal in our DFT code, with a search for lower electronic states (30 atoms): 36 s on one H200."]}